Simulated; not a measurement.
{"formula": "MnOsSb2O6", "space_group": "P2_1/c", "property": "magnetic ground state among collinear orders", "method": {"name": "r²SCAN+U (U = 1.7 eV on Mn)", "program": "dft", "known_error": "On oxides and halides with a U in our tests, it told rightly whether a magnet has a net moment or is an antiferromagnet in 158 of 184, missed measured ordered moments by 0.3 μB on average, and gave an order to 10 of 11 that really have none. Its competing phases and elements may have used any of our builds. Put on one zero, their energies agreed within 0.13 meV per atom in nine of ten, but about one magnetic run in fifty ended in another state."}, "notes": ["The moments are spins alone, and a site's is that within a sphere whose radius is about 0.4 of its atom's shortest bond. That holds only a third to three quarters of a 4d or 5d ion's spin.", "A label such as O3 counts that element's sites, in the structure's order.", "The values with spin–orbit coupling rest on a further run, with no atom moved and the spins started along c. All the others leave it out.", "The magnetic orders were compared without spin–orbit coupling, which is strong on Os, and can change which is lowest."], "caution": "Some of these results are doubtful; see the notes after them.", "structure": {"cell": {"a": 5.367, "b": 6.067, "c": 9.377, "beta": 125.26}, "sites": [["Mn", "2a", 0, 0, 0], ["Os", "2d", 0.5, 0, 0.5], ["Sb", "4e", 0.2611, 0.028, 0.7418], ["O", "4e", 0.106, 0.045, 0.2577], ["O", "4e", 0.1982, 0.6609, 0.0382], ["O", "4e", 0.4262, 0.2061, 0.0617]], "relaxed_in": "r²SCAN+U (U = 1.7 eV on Mn)", "starting_structure": "a calculated one from the Open Quantum Materials Database"}, "values": {"magnetic_order": "ferrimagnetic", "kind_of_order_is_decided_in_this_method": true, "net_moment_μB_per_formula_unit": 3.0, "magnetisation_T": 0.28, "site_moments_μB": {"Mn": 4.22, "Os": -0.91, "O3": -0.1}, "with_spin_orbit": {"sizes_of_spin_moments_μB": {"Mn": 4.22, "Os": 0.87}, "net_spin_moment_μB_per_formula_unit": 3.08}, "without_it_on_the_same_k_points": {"sizes_of_spin_moments_μB": {"Mn": 4.22, "Os": 0.91}, "net_spin_moment_μB_per_formula_unit": 3.0}, "list_of_orders": [{"order": "the ground state's order (spins opposed in all of the Mn–Os pairs at 3.83 Å, all at 4.06 Å and none of the Mn–Mn pairs at 6.08 Å)", "energy_meV_per_magnetic_atom": -45}, {"order": "spins opposed in half of the Mn–Os pairs at 3.83 Å, all at 4.06 Å and none of the Mn–Mn pairs at 6.08 Å", "energy_meV_per_magnetic_atom": -43}, {"order": "spins opposed in none of the Mn–Os pairs at 3.83 Å, all at 4.06 Å and none of the Mn–Mn pairs at 6.08 Å", "energy_meV_per_magnetic_atom": -41}, {"order": "parallel spins", "energy_meV_per_magnetic_atom": 0}]}, "ground_state": {"method": "r²SCAN+U", "program": "dft", "energy_above_hull_meV_per_atom": 277}, "notes_on_the_results": {"notes": ["By their coarse meshes of k-points, the list's energies can be several meV off.", "Spins are opposed in all of the Mn–Os pairs at 3.83 Å and in all at 4.05 Å.", "This is the lowest state found from 13 collinear starts. The list's distances and energies, per Mn or Os atom, are from rougher runs with fewer k-points, on the structure relaxed from parallel spins. With the two compared states relaxed and with the full k-points, this state lies 47 meV per Mn or Os atom below parallel spins. The list leaves out further states, from −36 up.", "The electrons with a U may settle in several states, and this is the lowest that a search found in this cell.", "The crystal has moments on Os, which has no U, and in our tests on such compounds the gap in r²SCAN+U was typically a third of HSE06's."]}}